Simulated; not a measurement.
{"formula": "C6H20CuMnO16", "space_group": "P-1", "property": "magnetic ordering temperature, exchange couplings and magnons", "method": {"name": "r²SCAN+U+rVV10 (U = 1.7 eV on Mn) fit to collinear orders' energies, with a classical Monte Carlo", "program": "The DFT code and UppASD 6.0.2", "known_error": "On oxides and fluorides with a U it was mostly too low, and came within a quarter of the measured ordering temperature for 7 of 9 in our first test but only 1 of 11 in a second, where it gave 0.1 to 2 times the measured one, and it was far too high for a ferromagnetic iodide."}, "notes": ["These values belong to the calculated collinear order, which may well not be the real one, and another order would have others.", "The couplings are from the energies of collinear orders, with the relaxed crystal held. 18 runs were made, in cells of up to 88 atoms. The k-meshes have 16 to 30 points.", "In a ferrimagnet the Curie–Weiss temperature describes only the susceptibility far above the transition, and says little about the transition itself.", "This fit gave KCuF₃ five times its measured temperature, so with spins on Cu its temperatures may be far too high.", "The Curie–Weiss temperature is much rougher than an ordering temperature, and can have the wrong sign where couplings compete.", "A coupling's neighbours are the number of such pairs that an atom of its first site has, on average.", "With a U the couplings and magnons may still be too strong. Classical spins order too low, which can hide that in the temperature.", "The remaining notes are on the crystal's structure and ground state.", "r²SCAN binds monovalent Cu in oxides too weakly against divalent Cu and the metal, by about 0.1 eV for each Cu atom in our test against measurement. So it makes Cu₂O unstable against CuO and Cu, though the real one is stable.", "r²SCAN+U+rVV10 can choose the wrong magnetic order, or give one to a crystal that really has none."], "caution": "Some of these results are doubtful; see the notes after them.", "structure": {"cell": {"a": 5.217, "b": 7.431, "c": 10.147, "alpha": 106.65, "beta": 97.81, "gamma": 96.32}, "sites": [["Cu", "1a", 0, 0, 0], ["Mn", "1b", 0, 0, 0.5], ["H", "2i", 0.1511, 0.5496, 0.3006], ["H", "2i", 0.2354, 0.9739, 0.7412], ["H", "2i", 0.2637, 0.4748, 0.1418], ["H", "2i", 0.2645, 0.9621, 0.2792], ["H", "2i", 0.2841, 0.3591, 0.684], ["H", "2i", 0.2792, 0.2837, 0.8821], ["H", "2i", 0.3232, 0.7991, 0.6362], ["H", "2i", 0.3495, 0.3271, 0.5314], ["H", "2i", 0.4104, 0.8456, 0.3661], ["H", "2i", 0.4774, 0.1748, 0.9454], ["C", "2i", 0.133, 0.6295, 0.8709], ["C", "2i", 0.1429, 0.427, 0.2098], ["C", "2i", 0.2808, 0.2804, 0.2538], ["O", "2i", 0.1789, 0.8753, 0.6493], ["O", "2i", 0.2033, 0.7925, 0.9618], ["O", "2i", 0.2456, 0.1086, 0.1747], ["O", "2i", 0.2454, 0.8928, 0.3476], ["O", "2i", 0.2856, 0.5095, 0.8501], ["O", "2i", 0.302, 0.2614, 0.5978], ["O", "2i", 0.3008, 0.1586, 0.8907], ["O", "2i", 0.4386, 0.3356, 0.367]], "relaxed_in": "r²SCAN+U+rVV10 (U = 1.7 eV on Mn)", "starting_structure": "a measured one from the Crystallography Open Database"}, "values": {"curie_temperature_K": 0.68, "mean_field_temperature_K": 1.0, "curie_weiss_temperature_K": -0.47, "model_keeps_the_order": true, "magnon_bandwidth_meV": 0.67, "spin_wave_stiffness_meV_Å2": 1.1, "exchange_stiffness_pJ_per_m": 0.0, "mean_spins_with_what_they_induce_μB": {"Cu": 1.0, "Mn": 5.0}, "chief_couplings": [{"pair": "Cu–Mn", "distance_Å": 5.07, "neighbours": 2, "spins": "opposed", "J_meV": -0.04}, {"pair": "Cu–Mn", "distance_Å": 6.76, "neighbours": 2, "spins": "opposed", "J_meV": 0.01}, {"pair": "Cu–Mn", "distance_Å": 7.7, "neighbours": 2, "spins": "opposed", "J_meV": -0.06}, {"pair": "Cu–Mn", "distance_Å": 8.42, "neighbours": 2, "spins": "opposed", "J_meV": -0.04}, {"pair": "Mn–Mn", "distance_Å": 5.22, "neighbours": 2, "spins": "parallel", "J_meV": -0.01}, {"pair": "Cu–Cu", "distance_Å": 7.43, "neighbours": 2, "spins": "parallel", "J_meV": 0.02}, {"pair": "Cu–Cu", "distance_Å": 8.6, "neighbours": 2, "spins": "parallel", "J_meV": -0.01}]}, "ground_state": {"method": "r²SCAN+U+rVV10", "program": "dft", "energy_above_hull_meV_per_atom": 48, "magnetic_order": "ferrimagnetic", "kind_of_order_is_decided_in_this_method": false}, "notes_on_the_results": {"notes": ["They are fitted to E = −Σ J e·e over pairs of unit vectors, so a positive J favours parallel spins. There are 10 couplings, out to 8.6 Å, which take in those of longer bonds. Of the couplings, 3 are too small to tell from none, and taken as none. The fit has no separate term for one bond within that reach, at 7.76 Å, so its coupling is either missing or taken in by others. The fit misses the energies by 0.01 meV per spin, where those energies span 0.28 meV per spin.", "All of one atom's couplings add up to: Cu +0.27, Mn +0.25 meV. In such a sum each counts as positive where it favours this order. In the model, parallel spins lie 0.27 meV per spin above this order, with the structure held.", "In the model this order is stable against every small turn, so no spiral, canting or other order lies lower.", "The magnons are from linear spin-wave theory without anisotropy. Their stiffness is the geometric mean of three principal values that run from 0.31 to 5.7 meV Å².", "With the same couplings, quantum spins that all had one S would have mean-field and Curie–Weiss temperatures (S + 1)/S times as large as these classical ones. But the model's moments differ in size, and if the real spins do too, no such factor holds.", "The remaining notes are on the crystal's structure and ground state.", "The magnetic order is undecided, since the lowest states are too close to rank with confidence.", "The crystal has moments on Cu, which has no U, and in our tests on such compounds the gap in r²SCAN+U+rVV10 was typically a third of HSE06's."]}, "run_times": {"this_property": ["r²SCAN+U+rVV10 single point, 18 runs (spin-polarised): from 8 s (44 atoms, 30 k-points) to 50 s (88 atoms, 18 k-points) on 16 vCPUs, summing to 7.3 min.", "UppASD, classical Heisenberg Monte Carlo temperature scan with the model's ground state and spin waves (2 spins and 11 couplings per cell, supercells of some thousands of spins): 27 s on 16 vCPUs (AMD EPYC).", "Together these used 2.1 vCPU-hours."]}}